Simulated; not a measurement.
{"formula": "Sc2Cr3Si4", "space_group": "P4_12_12", "property": "surface energy and work function", "of": {"face": "(0 0 1)", "terminations": ["Cr, with Sc at 0.37 Å beneath it as cut", "Sc, with Si at 0.37 Å beneath it as cut"]}, "method": {"name": "r²SCAN on a slab", "program": "dft", "known_error": "In our r²SCAN tests on four faces of Fe and Ni, work functions were 0.25 to 1.0 eV too low, and Fe's mean surface energy matched measurement; other magnets' are untested."}, "notes": ["The slab was started in the crystal's magnetic order, and no other was tried at the face.", "The surface stress is rough: in our test on one face of a metal, it went from 0.8 to 1.9 N/m with the mesh and the thickness.", "The moments are sizes, for each element's outermost atoms, however deep those lie. Each is within a sphere whose radius is about 0.4 of its atom's shortest bond, so a change in that bond at the face changes the value by that alone.", "The cut breaks 16.4 Cr–Si (2.45 to 2.60 Å), 14.1 Sc–Cr (3.02 to 3.16 Å), 14.1 Sc–Si (2.72 to 2.85 Å), 7.0 Sc–Sc (3.24 to 3.41 Å), 4.7 Cr–Cr (2.86 to 2.91 Å) and 4.7 Si–Si (2.45 Å) bonds per nm², for the two new faces together.", "The slab's two sides differ, so its energy and stress are their means, and any pair of numbers is in the order of the terminations.", "The slab is bare and stoichiometric. A learned potential (PET-OMat) chose its cut and starting positions, from which r²SCAN relaxed it, with its middle held. A reconstruction may have been missed, and no other thickness was tried.", "The remaining notes are on the crystal's structure and ground state.", "r²SCAN can give a metal moments that are too large, or that the real one lacks, and can choose the wrong order."], "caution": "Some of these results are doubtful; see the notes after them.", "values": {"mean_surface_energy_J_per_m2": 2.01, "work_function_eV": [3.71, 3.81], "mean_tensile_surface_stress_averaged_over_directions_N_per_m": 0.3, "outer_atoms_move_out_from_slab_middle_A": [{"Cr": -0.1}, {"Sc": -0.03}], "moment_within_spheres_of_topmost_atoms_μB": [{"Cr": 3.52}, {"Cr": 2.4}], "their_moment_within_spheres_in_the_crystal_μB": [{"Cr": 2.23}, {"Cr": 1.67}]}, "structure": {"cell": {"a": 6.527, "c": 12.246}, "sites": [["Sc", "8b", 0.0046, 0.3368, 0.2195], ["Cr", "4a", 0.1651, 0.1651, 0], ["Cr", "8b", 0.0006, 0.1746, 0.6189], ["Si", "8b", 0.0294, 0.2841, 0.8106], ["Si", "8b", 0.123, 0.7981, 0.9304]], "relaxed_in": "r²SCAN", "starting_structure": "a calculated one from the Open Quantum Materials Database", "slab": {"atoms": 36, "thickness_A": 12.2, "surface_cell": {"a": 6.53, "b": 6.53, "gamma": 90.0}}}, "ground_state": {"method": "r²SCAN", "program": "dft", "energy_above_hull_meV_per_atom": 0, "magnetic_order": "antiferromagnetic"}, "notes_on_the_results": {"notes": ["Those differ slightly, which adds to the error of any difference between the runs, and can by itself fail a check.", "Another cut of this face gives 2.06 J/m², as the mean of its two sides.", "Another cut of this face gives 2.01 J/m²."]}, "run_times": {"this_property": ["The learned potential PET-OMat, first guess at the structure, which DFT may not use (36 atoms): 8 s on 4 vCPUs (AMD EPYC).", "The learned potential PET-OMat, screening and relaxations of candidate slabs, 4 runs: from 61 s (at most 96 atoms, 1 face) to 5.3 min (at most 157 atoms, 9 faces) on 16 vCPUs (AMD EPYC), summing to 11 min.", "r²SCAN relaxation in a fixed cell, 4 runs (spin-polarised, cell with vacuum): from 2.6 min (36 atoms, 36 k-points, 5 steps) to 9.0 min (72 atoms, 18 k-points, 6 steps) on 16 vCPUs (AMD EPYC), summing to 19 min.", "r²SCAN single point, 10 runs (spin-polarised): from 3.4 min (36 atoms, 486 k-points) to 10 min (72 atoms, 45 k-points, cell with vacuum) on 16 vCPUs (AMD EPYC), summing to 58 min.", "r²SCAN relaxation in a fixed cell (72 atoms, 18 k-points, spin-polarised, cell with vacuum, 7 steps): 94 min on 16 vCPUs (AMD EPYC).", "Together these used 48 vCPU-hours.", "These runs were for 5 cuts of its faces together."]}}